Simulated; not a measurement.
{"formula": "Cd2P2Se6", "space_group": "R-3", "property": "relaxed structure and formation energy", "method": {"name": "r²SCAN+rVV10", "program": "dft", "known_error": "On layered crystals in our tests, it missed measured formation enthalpies by 0.08 eV per atom and volumes by 1.9% on average. Its competing phases and elements may have used any of our builds. Put on one zero, their energies agreed within 0.13 meV per atom in nine of ten, but about one magnetic run in fifty ended in another state."}, "notes": ["A learned potential took the relaxation's first steps, and DFT finished it. No distortion of lower symmetry was looked for, except any that an order of spins or orbitals brings, so the crystal may be unstable against one.", "The hull is built from a list of measured and predicted phases of these elements, in the same method. Most of those were relaxed by a learned potential and then loosely by DFT, which in a few left the potential's cell as it was.", "The formation energy is relative to hcp Cd, black P (measured enthalpies usually start from red P or else from white P, which lies higher) and trigonal Se.", "The gap in r²SCAN+rVV10 is typically 20 to 30% too narrow, by our tests."], "values": {"formation_energy_eV_per_atom": -0.414, "energy_above_hull_meV_per_atom": 0, "cohesive_energy_eV_per_atom": 3.01, "band_gap_eV": 1.64, "gap_is_direct": false, "least_direct_gap_eV": 1.94, "density_g_per_cm3": 5.09, "volume_Å3_per_atom": 24.81, "magnetic_order": "none", "dimensions_of_bonding": 2, "is_polar": false, "nearest_neighbours_Å": {"P–Se": 2.19, "Cd–Se": 2.82}, "neighbours": {"Cd": "6 Se (3 at 2.82 and 3 at 2.86 Å) [CdSe₆ octahedron, angles 81 to 97°]", "P": "3 Se at 2.19 Å and 1 P at 2.26 Å", "Se": "1 P at 2.19 Å and 2 Cd at 2.82 and 2.86 Å"}, "shortest_distances_of_other_pairs_Å": {"Cd–Cd": 3.77}, "lowest_mixture_of_other_formulas": [{"formula": "CdSe", "space_group": "P6_3mc", "share_of_atoms": 0.4, "formation_energy_eV_per_atom": -0.726, "structure_is_from": "the Materials Project"}, {"formula": "P2Se3", "space_group": "P2_1/c", "share_of_atoms": 0.375, "formation_energy_eV_per_atom": -0.069, "structure_is_by_analogy": true}, {"formula": "P2Se7", "space_group": "P-1", "share_of_atoms": 0.225, "formation_energy_eV_per_atom": -0.041, "structure_is_by_analogy": true}], "energy_above_that_mixture_meV_per_atom": -88}, "measured": ["Measured: band gap 2.28 eV (rhombohedral).", "Measured: density 5.2 g/cm³ (rhombohedral, calculated from X-ray cell).", "Measured: density 5.03 g/cm³ (rhombohedral, experimental density).", "Measured: density 5.03 g/cm³ (rhombohedral, experimental)."], "structure": {"cell": {"a": 6.519, "c": 20.222}, "sites": [["Cd", "6c", 0, 0, 0.1721], ["P", "6c", 0, 0, 0.4441], ["Se", "18f", 0.013, 0.3281, 0.5875]], "relaxed_in": "r²SCAN+rVV10", "before_relaxation": {"source": "a calculated one from the Materials Project", "space_group": "R-3", "cell": {"a": 6.563, "c": 21.047}, "sites": [["Cd", "6c", 0, 0, 0.1689], ["P", "6c", 0, 0, 0.4463], ["Se", "18f", 0.0059, 0.3222, 0.5843]]}}, "notes_on_the_results": {"notes": ["Through its 6 Se, Cd shares edges with 3 Cd, and corners with 6 P. Through its 3 Se, P shares corners with 6 Cd.", "The strongest bonds, judged by their lengths, form layers, and the shortest contact between those is Se–Se at 3.86 Å.", "Another structure of this formula, one built by analogy with a form of HgPSe₃, in space group C2/m, lies 3 meV per atom above the crystal, which counts as a tie, and its volume is about 2% larger.", "No moments survive from a start with parallel spins.", "The band gap is indirect, from a point near k = (0.33, 0.33, 0.02) to Γ. The least direct gap lies at Γ. Here k is in the reciprocal axes of the conventional cell."]}, "run_times": {"relaxation_and_ground_state": ["r²SCAN+rVV10 single point (10 atoms, 50 k-points, spin-polarised): 19 s on 4 vCPUs (Intel Xeon Platinum 8488C).", "r²SCAN+rVV10 relaxation (10 atoms, 50 k-points, 8 steps): 19 s on 4 vCPUs (Intel Xeon 6975P-C).", "r²SCAN+rVV10 relaxation (10 atoms, 196 k-points, 2 steps): 8 s on 16 vCPUs (AMD EPYC).", "r²SCAN+rVV10 single point with band energies, 3 runs (10 atoms, 50 k-points): from 11 s (bands at 26 k-points) to 31 s (bands at 64 k-points) on 4 vCPUs, summing to 70 s.", "Together these used 9.3 vCPU-minutes."]}}